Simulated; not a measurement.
{"formula": "Nb3Ru5", "space_group": "Cmmm", "property": "orbital make-up of the electronic states", "method": {"name": "r²SCAN, with Löwdin's projections of the states", "program": "our DFT code", "known_error": "In our tests on 61 crystals, our DFT code and VASP agreed within 0.05 eV on a centre and 1 point on a share nine times in ten, but another choice of orbitals often changes a share by 10 to 60% of itself, and typically moves a centre by 0.1 eV, or by 0.3 for an early metal's d and 0.7 for a metal's p."}, "notes": ["Our DFT code projects the states on free atoms' orbitals, made orthogonal by Löwdin's method, and our own script averages over energy, so counts and shares are approximate.", "A shell's centre is the mean energy of the middle 80% of its filled states, over all its element's atoms, and its marks are the means around their 10% and 90% points. Its count includes its share of the bonds, so a formally empty shell has one too.", "Energies are from the Fermi level, and states are counted down to −12 eV, or −17 for Nb 4d. A shell may have gaps between its marks, so its centre is a mean and needn't be a level. Weight in a distant band can pull a mark far out, and the centre too.", "Densities of states are of both spins, and are converged to about 5%, except beside narrow peaks and in dips. Those at the Fermi level are averaged over about 0.1 eV, so beside a steep edge they take in its tail.", "The rest of the states lies in shells that aren't named, such as most elements' outer s, or in no orbital, as between the atoms. Most metals' empty p shells aren't projected on, so their neighbours' counts and shares take in part of that weight."], "caution": "The crystal's structure or ground state is in some doubt; see the notes after the results.", "structure": {"cell": {"a": 7.008, "b": 8.308, "c": 4.178}, "sites": [["Nb", "2a", 0, 0, 0], ["Nb", "4j", 0, 0.2895, 0.5], ["Ru", "2b", 0.5, 0, 0], ["Ru", "4e", 0.25, 0.25, 0], ["Ru", "4h", 0.2172, 0, 0.5]], "relaxed_in": "r²SCAN", "starting_structure": "a calculated one from the Open Quantum Materials Database"}, "values": {"filled_shells": {"Nb 4d": {"electrons_per_atom": 4.0, "centre_eV": -3.07, "lower_mark_eV": -5.0, "upper_mark_eV": -0.8}, "Ru 4d": {"electrons_per_atom": 7.2, "centre_eV": -2.74, "lower_mark_eV": -4.7, "upper_mark_eV": -0.7}}, "states_at_the_fermi_level_per_eV_per_atom": 0.6, "mean_states_per_eV_per_atom_in_ranges_from_the_fermi_level": {"−1.5 to 0 eV": 1.02, "−0.3 to 0 eV": 0.76, "0 to 0.3 eV": 0.48, "0 to 1.5 eV": 0.78}, "shares_at_the_fermi_level_percent": {"Ru 4d": 63, "Nb 4d": 23, "the rest": 14}, "states_at_the_fermi_level_per_eV_per_atom_of_its_element": {"Nb 4d": 0.36, "Ru 4d": 0.6}}, "ground_state": {"method": "r²SCAN", "program": "our DFT code", "energy_above_hull_meV_per_atom": 32, "magnetic_order": "none"}, "notes_on_the_results": {"notes": ["Within 1.5 eV of the Fermi level the density of states, per eV and atom and averaged over about 0.1 eV, is highest (1.30) at +1.45 eV. Within 1.5 eV of the Fermi level it is lowest (0.43) at +0.30 eV.", "The remaining notes are on the crystal's structure and ground state.", "The crystal lies 32 meV per atom above another structure of this formula, one from our own calculations in space group Pbam."]}, "run_times": {"this_property": ["Our DFT code, r²SCAN single point with density of states (8 atoms, 441 k-points, 2,304-point k-mesh for the density of states): 18 s on 16 vCPUs (AMD EPYC)."]}}